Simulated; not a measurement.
{"formula": "C14H10Cl4Fe2N8", "space_group": "P2_1/c", "property": "magnetic ordering temperature, exchange couplings and magnons", "method": {"name": "r²SCAN+rVV10 fit to collinear orders' energies, with a classical Monte Carlo", "program": "The DFT code and UppASD 6.0.2", "known_error": "On insulators in our tests, it came within a quarter of the measured ordering temperature for 8 of 17, and was mostly too high."}, "notes": ["These values belong to the calculated collinear order, which may well not be the real one, and another order would have others.", "The couplings are from the energies of collinear orders, with the relaxed crystal held. 10 runs were made, in cells of up to 152 atoms. The k-meshes have 12 to 24 points.", "The magnons are from linear spin-wave theory without anisotropy.", "The Curie–Weiss temperature is much rougher than an ordering temperature, and can have the wrong sign where couplings compete.", "A coupling's neighbours are the number of such pairs that an atom of its first site has, on average.", "With the same couplings, quantum spins S would have mean-field and Curie–Weiss temperatures (S + 1)/S times as large as these classical ones.", "For Cr, Mn, Fe and Ni, r²SCAN's couplings are about 1.2 to 2.2 times too strong (judging by Alaei et al., arXiv:2504.15764). Classical spins order too low, which partly hides that in the temperature.", "The remaining notes are on the crystal's structure and ground state.", "Without a U, the gap in r²SCAN+rVV10 of a compound with moments on an open d shell can be several times too narrow.", "r²SCAN+rVV10 can choose the wrong magnetic order, or give one to a crystal that really has none."], "caution": "The crystal's structure or ground state is in some doubt; see the notes after the results.", "structure": {"cell": {"a": 14.343, "b": 9.038, "c": 6.548, "beta": 92.65}, "sites": [["Fe", "4e", 0.231, 0.1603, 0.1915], ["C", "4e", 0.0357, 0.5469, 0.546], ["C", "4e", 0.1592, 0.6456, 0.6713], ["C", "4e", 0.2558, 0.6636, 0.7414], ["C", "4e", 0.2964, 0.6977, 0.2728], ["C", "4e", 0.3909, 0.691, 0.3241], ["C", "4e", 0.3957, 0.5449, 0.8132], ["C", "4e", 0.4418, 0.6782, 0.8429], ["N", "4e", 0.0206, 0.6896, 0.5881], ["N", "4e", 0.0977, 0.7451, 0.165], ["N", "4e", 0.1248, 0.5134, 0.5997], ["N", "4e", 0.3041, 0.5367, 0.7636], ["H", "4e", 0.0393, 0.2507, 0.9444], ["H", "4e", 0.2544, 0.5985, 0.2523], ["H", "4e", 0.424, 0.5843, 0.3487], ["H", "4e", 0.4315, 0.0605, 0.328], ["H", "4e", 0.4838, 0.1801, 0.6207], ["Cl", "4e", 0.1487, 0.1327, 0.5458], ["Cl", "4e", 0.3352, 0.1838, 0.8962]], "relaxed_in": "r²SCAN+rVV10", "starting_structure": "a measured one from the Crystallography Open Database"}, "values": {"neel_temperature_K": 7.6, "mean_field_temperature_K": 21, "curie_weiss_temperature_K": 17, "model_keeps_the_order": true, "magnon_bandwidth_meV": 5.1, "fastest_magnon_speed_km_per_s": 0.41, "slowest_magnon_speed_km_per_s": 0.18, "mean_spins_with_what_they_induce_μB": {"Fe": 4.0}, "chief_couplings": [{"pair": "Fe–Fe", "distance_Å": 3.65, "neighbours": 2, "spins": "parallel", "J_meV": 2.42}, {"pair": "Fe–Fe", "distance_Å": 7.55, "neighbours": 1, "spins": "opposed", "J_meV": -0.5}, {"pair": "Fe–Fe", "distance_Å": 8.72, "neighbours": 1, "spins": "opposed", "J_meV": -0.06}]}, "ground_state": {"method": "r²SCAN+rVV10", "program": "dft", "energy_above_hull_meV_per_atom": 189, "magnetic_order": "antiferromagnetic", "kind_of_order_is_decided_in_this_method": false}, "notes_on_the_results": {"notes": ["They are fitted to E = −Σ J e·e over pairs of unit vectors, so a positive J favours parallel spins. There are 4 couplings, out to 8.7 Å, which take in those of longer bonds. Of the couplings, 1 is too small to tell from none, and taken as none. The fit misses the energies by 0.04 meV per spin, where those energies span 5.4 meV per spin.", "All of one atom's couplings add up to: Fe +5.39 meV. In such a sum each counts as positive where it favours this order. In the model, parallel spins lie 0.56 meV per spin above this order, with the structure held.", "In the model this order is stable against every small turn, so no spiral, canting or other order lies lower.", "The remaining notes are on the crystal's structure and ground state.", "Its volume ends 5% smaller than in the measured structure from which it began. The calculation leaves out thermal and zero-point expansion.", "The magnetic order is undecided, since the lowest states are too close to rank with confidence."]}, "run_times": {"this_property": ["r²SCAN+rVV10 single point, 10 runs (spin-polarised): from 29 s (76 atoms, 24 k-points) to 2.5 min (152 atoms, 12 k-points) on 16 vCPUs, summing to 14 min.", "UppASD, classical Heisenberg Monte Carlo temperature scan with the model's ground state and spin waves (4 spins and 8 couplings per cell, supercells of some thousands of spins): 17 s on 16 vCPUs (AMD EPYC).", "Together these used 3.8 vCPU-hours."]}}